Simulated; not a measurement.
{"formula": "BaPtP", "space_group": "P2_1/c", "property": "Bader charges", "method": {"name": "r²SCAN+rVV10, with Bader's analysis of the density", "program": "our DFT code", "known_error": "In our tests on over 100 crystals, our DFT code's and VASP's mean charges of an element differed by 0.01 e in the median, and by about 0.3 e at most, in perchlorates, where our DFT code's match a calculation with all the electrons."}, "notes": ["A Bader charge is not an oxidation state: in a salt it's usually smaller, and in an alloy it also counts how the atoms share the space.", "Our own script averages the atoms' charges, and gives any maximum of the density on a bond between two like atoms of a non-metal or metalloid to those atoms.", "Electrons between the atoms, as in an electride, count as an atom's unless the density has a maximum there.", "The values leave out spin–orbit coupling."], "caution": "The crystal's structure or ground state is in some doubt; see the notes after the results.", "structure": {"cell": {"a": 6.251, "b": 7.673, "c": 7.802, "beta": 127.38}, "sites": [["Ba", "4e", 0.1364, 0.0267, 0.3229], ["Pt", "4e", 0.4985, 0.6251, 0.3766], ["P", "4e", 0.4015, 0.6734, 0.6241]], "relaxed_in": "r²SCAN+rVV10", "starting_structure": "a guess, made by putting other elements into another crystal's structure, and relaxing or resizing it with learned potentials"}, "values": {"mean_charges_e": {"Ba": 1.32, "Pt": -0.77, "P": -0.54}, "mean_basin_volumes_Å3": {"Ba": 26.8, "Pt": 25.2, "P": 22.4}}, "ground_state": {"method": "r²SCAN+rVV10", "program": "our DFT code", "energy_above_hull_meV_per_atom": 20, "magnetic_order": "none"}, "notes_on_the_results": {"notes": ["The remaining notes are on the crystal's structure and ground state.", "The crystal lies 20 meV per atom above another structure of this formula, one from the Materials Project in space group P2_13.", "The ground state's bands, in r²SCAN+rVV10, touch or overlap only slightly, and that functional can close a real gap."]}, "run_times": {"this_property": ["Our DFT code, r²SCAN+rVV10 single point with Bader charges (12 atoms, 300 k-points): 21 s on 16 vCPUs (AMD EPYC)."]}}